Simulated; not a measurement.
{"formula": "ScCl3", "space_group": "R-3", "property": "relaxed structure and ground state", "method": {"name": "vdW-DF3-opt2", "program": "VASP 6.6.1", "in_general": "The crystal is relaxed with density functional theory in VASP, a plane-wave PAW code, using vdW-DF3-opt2, a nonlocal van der Waals functional, with spin. DFT starts from a learned potential's guess (PET-MAD or PET-OMat) where that lies near the starting structure, and from the starting structure too where the guess goes far. A few collinear magnetic orders are tried wherever a moment survives, and the relaxation keeps the starting symmetry unless such an order lowers it. All this is at 0 K, for perfectly ordered crystals, without zero-point energy, spin–orbit coupling or a Hubbard U. VASP gives the energies, forces and stresses, and our own optimiser moves the atoms and the cell, with the stress corrected for the finite cutoff."}, "values": {"volume_Å3_per_atom": 25.17, "density_g_per_cm3": 2.5, "formation_energy_eV_per_atom": -2.349, "band_gap_eV": 3.54, "least_direct_gap_eV": 3.74, "magnetic_order": "none"}, "structure": {"cell": {"a": 6.323, "c": 17.444}, "sites": [["Sc", "6c", 0, 0, 0.1665], ["Cl", "18f", -0.0005, 0.3539, 0.581]], "relaxed_in": "vdW-DF3-opt2", "starting_structure": "a measured one from the Crystallography Open Database", "before_relaxation": {"space_group": "R-3", "cell": {"a": 6.378, "c": 17.79}, "sites": [["Sc", "6c", 0, 0, 0.1667], ["Cl", "18f", 0.001, 0.3457, 0.5791]]}}, "measured": ["Measured at 293 K: a = 6.378 Å and c = 17.790 Å (Acta Chemica Scandinavica, 1994; COD 1558410). The relaxed volume is 3.6% smaller. In the measured cell, the relaxed fractional coordinates put every atom within 0.07 Å of its measured place."], "notes_on_the_results": {"notes": ["Relaxed ScCl₃: space group R-3, 8 atoms in the primitive cell, 25.17 Å³ per atom, 2.50 g/cm³", "Neighbours: Sc has 6 Cl (3 at 2.48 and 3 at 2.49 Å) [ScCl₆ octahedron, angles 85 to 93°]. Cl has 2 Sc at 2.48 and 2.49 Å (95° apart). The shortest Sc–Sc distance is 3.65 Å.", "The strongest bonds, judged by their lengths, form layers, and the shortest contact between those is Cl–Cl at 3.62 Å.", "Formation energy: −2.349 eV per atom, from hcp Sc (space group P6_3/mmc) and Cl₂ molecules.", "Magnetism: no moments survive from a start with parallel spins.", "Band gap (vdW-DF3-opt2): 3.54 eV, indirect, from Γ to the zone-boundary point k = (0.5, 0, 0.5). The least direct gap is 3.74 eV, at the zone-boundary point k = (0.5, 0, 0.5). Here k is in the reciprocal axes of the conventional cell."]}, "run_times": {"this_calculation": ["VASP, vdW-DF3-opt2 single point (8 atoms, 25 k-points, spin-polarised, light settings): 38 s on 16 vCPUs (AMD EPYC).", "The learned potential PET-OMat, finite-difference Hessian to precondition DFT's relaxation, 2 runs (8 atoms): 9 to 12 s each on 4 vCPUs (AMD EPYC).", "VASP, vdW-DF3-opt2 relaxation, 2 runs (8 atoms): 2.1 min (25 k-points, 5 steps) and 2.5 min (100 k-points, 3 steps) on 16 vCPUs.", "VASP, vdW-DF3-opt2 single point with band energies (8 atoms, 4×4×4 k-mesh, bands at 156 k-points): 2.0 min on 16 vCPUs (AMD EPYC).", "Together these used 1.9 vCPU-hours."]}}